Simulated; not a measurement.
{"formula": "Co4Ge5", "space_group": "P2_1/m", "property": "plasma frequency and Fermi velocity", "method": {"name": "r²SCAN", "program": "The DFT code and BoltzTraP2 26.3.1", "known_error": "In our tests on 28 metals, its plasma frequencies missed the measured ones by 13% in the median and were mostly too high, most of all in the magnets Fe and FeSn, at 1.7 and 2.6 times the measured."}, "notes": ["BoltzTraP2 interpolated the bands from 666 irreducible k-points. The sums over the Fermi surface are at 300 K, without spin–orbit coupling. The plasma frequency is Drude's, unscreened. All electrons are taken to have one mean free path λ, which isn't calculated. Correlations that make electrons heavier are left out.", "The remaining notes are on the crystal's structure and ground state.", "r²SCAN puts the magnetic metals Cr, Fe and Co too low in energy beside many of their compounds, so one that has been made can seem unstable, most of all where that element is among its competing phases."], "structure": {"cell": {"a": 5.782, "b": 3.503, "c": 12.102, "beta": 100.59}, "sites": [["Co", "2e", 0.1096, 0.25, 0.2748], ["Co", "2e", 0.2035, 0.25, 0.0535], ["Co", "2e", 0.2683, 0.25, 0.7253], ["Co", "2e", 0.2992, 0.25, 0.5002], ["Ge", "2e", 0.0112, 0.25, 0.8601], ["Ge", "2e", 0.474, 0.25, 0.2297], ["Ge", "2e", 0.4874, 0.25, 0.9212], ["Ge", "2e", 0.6495, 0.25, 0.6263], ["Ge", "2e", 0.8864, 0.25, 0.416]], "relaxed_in": "r²SCAN", "starting_structure": "a guess, made by putting other elements into a known structure and scaling its cell"}, "values": {"plasma_frequency_eV": 2.76, "rms_fermi_velocity_1e5_m_per_s": 4.26, "resistivity_times_mean_free_path_1e-16_ohm_m2": 28.1, "lowest_plasma_frequency_eV": 1.45, "highest_plasma_frequency_eV": 3.93, "resistivity_times_mean_free_path_along_best_axis_1e-16_ohm_m2": 14.1, "resistivity_times_mean_free_path_along_worst_axis_1e-16_ohm_m2": 103}, "ground_state": {"method": "r²SCAN", "program": "dft", "energy_above_hull_meV_per_atom": 81, "magnetic_order": "none"}, "notes_on_the_results": {"notes": ["The plasma frequency is 3.93 eV along b, 2.31 at 3° from a and 1.45 at 3° from the normal to the ab plane, with a root mean square of 2.76. On their own k-mesh, these sums have 0.22 states per eV and atom at the Fermi level.", "The resistivity times λ is 14.1 × 10⁻¹⁶ Ω m² along b, 38.6 at 3° from a and 103 at 3° from the normal to the ab plane, with a harmonic mean of 28.1.", "The remaining notes are on the crystal's structure and ground state.", "Another structure of this formula, one built by analogy with a form of Ir₄Ge₅, in space group P-4c2, lies 8 meV per atom below the crystal."]}, "run_times": {"this_property": ["r²SCAN single point with band energies, 5 runs (18 atoms, 216 k-points): from 19 s (bands at 90 k-points) to 64 s (bands at 320 k-points) on 16 vCPUs (AMD EPYC), summing to 2.8 min.", "BoltzTraP2, band interpolation and Boltzmann transport, 3 runs (18 atoms, 7 bands): from 3 s (90 irreducible k-points) to 6 s (666 irreducible k-points) on 4 vCPUs (Intel Xeon), summing to 13 s.", "Together these used 45 vCPU-minutes."]}}